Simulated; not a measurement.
{"formula": "K4TcO5", "space_group": "I4", "property": "effective masses", "method": {"name": "r²SCAN without spin–orbit coupling or phonons, as the bare bands' conductivity masses, averaged over each edge's carriers at 300 K", "program": "The DFT code and BoltzTraP2 26.3.1"}, "notes": ["A carrier's mass is the harmonic mean over directions.", "The distance to the next band is the least at one k-point, among the states within 0.1 eV of the edge.", "A density-of-states mass is that of one band with both spins which would hold as many carriers.", "The moments are held in their order, which a real crystal may have lost at 300 K. Another order, even of nearly the same energy, can halve or double a heavy mass.", "Values are capped at 50 mₑ. A heavier mass is only rough, and the interpolation's noise can make it far too light.", "Coordinates of k are in the reciprocal axes of the conventional cell.", "The remaining notes are on the crystal's structure and ground state.", "r²SCAN can choose the wrong magnetic order, or give one to a crystal that really has none."], "caution": "Some of these results are doubtful; see the notes after them.", "structure": {"cell": {"a": 7.933, "c": 5.564}, "sites": [["K", "8c", 0.0975, 0.301, 0], ["Tc", "2a", 0, 0, 0.4458], ["O", "2a", 0, 0, 0.1309], ["O", "8c", 0.0729, 0.2193, 0.5327]], "relaxed_in": "r²SCAN", "starting_structure": "a calculated one from the Alexandria database"}, "values": {"electron_mass_mₑ": 9.8, "electron_masses_by_direction_mₑ": {"in the ab plane": 7.6, "along c": 22}, "electron_density_of_states_mass_mₑ": 14, "effective_density_of_conduction_states_at_300_K_per_cm3": 1.3e+21, "conduction_bottom_at": "near k = (0.5, 0.5, 0.23)", "distance_to_the_next_conduction_band_of_its_spin_eV": 0.0, "distance_to_the_conduction_bottom_of_the_other_spin_eV": 0.32, "hole_mass_mₑ": 47, "hole_masses_by_direction_mₑ": {"in the ab plane": 36, "along c": "over 50"}, "hole_density_of_states_mass_mₑ": 12, "effective_density_of_valence_states_at_300_K_per_cm3": 1.1e+21, "valence_top_at": "Γ", "distance_to_the_next_valence_band_of_its_spin_eV": 1.7, "distance_to_the_valence_top_of_the_other_spin_eV": 1.45}, "ground_state": {"method": "r²SCAN", "program": "dft", "energy_above_hull_meV_per_atom": 0, "magnetic_order": "ferromagnetic"}, "notes_on_the_results": {"notes": ["Holes, whose edge lies at Γ: 36.5 mₑ in the ab plane and 100 along c, with a harmonic mean of 46.5. Their density-of-states mass, that of one band with both spins which would hold as many carriers as all their valleys do, is 12.4 mₑ. At the edge's own wavevector, the next band of its spin lies 1.79 eV lower. Among the states within 0.1 eV of the edge, that vertical distance falls to about 1.70 eV. The other spin's edge lies about 1.45 eV lower.", "The gap of these bands, 0.85 eV, is well under HSE06's, 2.29, so their edges may be other states than the real ones, or have other shapes.", "The remaining notes are on the crystal's structure and ground state.", "Without a U, the gap in r²SCAN of a compound with moments on an open d shell can be several times too narrow."], "on_the_method": {"known_error": "We have no test on magnets or on bands as narrow as its electrons' and holes', whose masses depend strongly on the functional, and whose real carriers often hop as small polarons."}}, "run_times": {"this_property": ["r²SCAN single point with band energies, 5 runs (10 atoms, 256 k-points, spin-polarised): from 7 s (bands at 53 k-points) to 49 s (bands at 320 k-points) on 16 vCPUs, summing to 2.7 min.", "r²SCAN single point with band energies (10 atoms, 256 k-points, bands at 1 k-point, spin-polarised): 29 s on 4 vCPUs (Intel Xeon).", "BoltzTraP2, band interpolation and Boltzmann transport (10 atoms, 5 bands, 329 irreducible k-points): 5 s on 4 vCPUs (AMD EPYC).", "Together these used 45 vCPU-minutes."]}}